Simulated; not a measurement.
{"formula": "Sr2ZnWO6", "space_group": "I4/m", "property": "effective masses", "method": {"name": "r²SCAN without spin–orbit coupling or phonons, as the bare bands' conductivity masses, averaged over each edge's carriers at 300 K", "program": "The DFT code and BoltzTraP2 26.3.1", "known_error": "In our tests against HSE06 with spin–orbit coupling, r²SCAN's mean masses were 8% off for the electrons of 12 semiconductors and 13% off for the holes of nine, which were mostly too light."}, "notes": ["A carrier's mass is the harmonic mean over directions.", "The distance to the next band is the least at one k-point, among the states within 0.1 eV of the edge.", "Spin–orbit coupling on its heavy atoms can change the masses markedly.", "Coordinates of k are in the reciprocal axes of the conventional cell.", "The remaining notes are on the crystal's structure and ground state.", "In a wide-gap oxide of Ti, V, Nb, Ta, Mo or W, the gap in r²SCAN is typically 0 to 15% below the measured edge of absorption, by our tests."], "structure": {"cell": {"a": 5.575, "c": 8.031}, "sites": [["Sr", "4d", 0, 0.5, 0.25], ["Zn", "2a", 0, 0, 0], ["W", "2b", 0, 0, 0.5], ["O", "4e", 0, 0, 0.2608], ["O", "8h", 0.2187, 0.3024, 0]], "relaxed_in": "r²SCAN", "starting_structure": "a calculated one from the Materials Project"}, "values": {"electron_mass_mₑ": 2.1, "electron_masses_by_direction_mₑ": {"in the ab plane": 2.6, "along c": 1.4}, "electron_density_of_states_mass_mₑ": 3.9, "effective_density_of_conduction_states_at_300_K_per_cm3": 2e+20, "conduction_bottom_at": "zone-boundary point k = (0.5, 0.5, 0)", "distance_to_the_next_conduction_band_eV": 0.41, "hole_mass_mₑ": 1.1, "hole_masses_by_direction_mₑ": {"in the ab plane": 0.9, "along c": 1.7}, "hole_density_of_states_mass_mₑ": 6.1, "effective_density_of_valence_states_at_300_K_per_cm3": 3.8e+20, "valence_top_at": "zone-boundary point k = (0.5, 0, 0.5)", "distance_to_the_next_valence_band_eV": 0.0}, "ground_state": {"method": "r²SCAN", "program": "dft", "energy_above_hull_meV_per_atom": 0, "magnetic_order": "none"}, "run_times": {"this_property": ["r²SCAN single point with band energies, 2 runs (10 atoms, 4×4×4 k-mesh): 6 s (bands at 67 k-points) and 10 s (bands at 161 k-points) on 4 vCPUs (AMD EPYC).", "r²SCAN single point with band energies, 4 runs (10 atoms, 4×4×4 k-mesh): from 4 s (bands at 294 k-points) to 6 s (bands at 320 k-points) on 16 vCPUs (AMD EPYC), summing to 19 s.", "BoltzTraP2, band interpolation and Boltzmann transport (10 atoms, 6 bands, 752 irreducible k-points): 38 s on 4 vCPUs (Intel Xeon).", "Together these used 8.7 vCPU-minutes."]}}